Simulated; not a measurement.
{"series": "Atoms on a site of S, in monolayer SnS₂", "what_changes": "what is put in", "about": "These values are gathered from the members' own records, and the series may have further members that aren't given here. A pair of members is compared in the methods that have both. The methods disagree on it if two put it in opposite orders, each by more than any stated margin, and it's otherwise too close to tell if one is within that margin. Signs are counted likewise. A percentage is null where the mean size is within the margin. Agreement between methods doesn't show that they're right.", "quantities": [{"quantity": "the neutral defect's formation energy, with every element from its own phase, in eV", "methods_and_checks": ["Plane-wave DFT, of single defects or pairs in free-standing monolayers, in cells of 72 to 252 sites at Γ, with no spin–orbit coupling. Each charge's lowest shape and spin was searched for, and charged cells are corrected to a lone defect. HSE06, r²SCAN+rVV10 and rev-vdW-DF2 are relaxed on their own lattices. The screened hybrid, whose exact exchange follows the sheet's screening, is a single point on HSE06's structure. X_Y is X on a site of Y, v a vacancy, ad an adatom and i an interstitial. The levels missed their lab check, by about 15% of the gap against 12 that were measured on substrates, and ordered those no better than chance. HSE06's type of doping was right in 24 of 26 cases. No formation energy was checked against a measurement."], "members": [{"member": "v_S", "HSE06": 1.89, "r²SCAN+rVV10": 2.1, "rev-vdW-DF2": 1.58}, {"member": "H_S", "HSE06": 2.17, "r²SCAN+rVV10": 2.23, "rev-vdW-DF2": 1.86}, {"member": "B_S", "note": "At the charge 0 the same atoms were 2.1 eV lower as another defect, in HSE06, which isn't counted.", "HSE06": 4.86}, {"member": "C_S", "HSE06": 5.0, "r²SCAN+rVV10": 5.06, "rev-vdW-DF2": 4.58}, {"member": "N_S", "HSE06": 3.0, "r²SCAN+rVV10": 2.72, "rev-vdW-DF2": 2.77}, {"member": "O_S", "HSE06": -1.25, "r²SCAN+rVV10": -1.51, "rev-vdW-DF2": -1.48}, {"member": "F_S", "note": "The defect overlaps its images, so this value depends on the cell's size. In r²SCAN+rVV10 it moves by +0.18 eV from Γ to the zone's boundary. In r²SCAN+rVV10 and rev-vdW-DF2 a carrier spreads over the cell, unlike in HSE06. At the charge 0, r²SCAN+rVV10 has another shape or spin than HSE06, and rev-vdW-DF2 starts from that.", "HSE06": -1.71, "r²SCAN+rVV10": -2.02, "rev-vdW-DF2": -2.2}, {"member": "Al_S", "note": "At the charge 0 the same atoms were 2.5 eV lower as another defect, in HSE06, which isn't counted.", "HSE06": 3.19, "r²SCAN+rVV10": 3.43}, {"member": "Si_S", "note": "At the charge 0 the same atoms were 0.7 eV lower as another defect, in HSE06, which isn't counted.", "HSE06": 3.26}, {"member": "P_S", "HSE06": 2.35, "r²SCAN+rVV10": 2.39, "rev-vdW-DF2": 2.24}, {"member": "Cl_S", "note": "A carrier spreads over the cell, so this value depends on the cell's size. In r²SCAN+rVV10 it moves by +0.18 eV from Γ to the zone's boundary.", "HSE06": 0.08, "rev-vdW-DF2": -0.55}, {"member": "Sc_S", "note": "At the charge 0 the same atoms were 1.9 eV lower as another defect, in HSE06, which isn't counted.", "HSE06": 0.27, "r²SCAN+rVV10": 0.61, "rev-vdW-DF2": -0.13}, {"member": "Ti_S", "note": "At the charge 0, r²SCAN+rVV10 has another shape or spin than HSE06, and rev-vdW-DF2 starts from that. At the charge 0 the same atoms were 2.5 eV lower as another defect, in HSE06, which isn't counted.", "HSE06": 1.59, "r²SCAN+rVV10": 1.95, "rev-vdW-DF2": 1.36}, {"member": "V_S", "note": "Its reservoir is a metal that HSE06 suits poorly. At the charge 0 the same atoms were 1.3 eV lower as another defect, in HSE06, which isn't counted.", "HSE06": 1.42, "r²SCAN+rVV10": 2.48, "rev-vdW-DF2": 2.27}, {"member": "Cr_S", "note": "Its reservoir is a metal that HSE06 suits poorly. At the charge 0, r²SCAN+rVV10 has another shape or spin than HSE06, and rev-vdW-DF2 starts from that. At the charge 0 the same atoms were 1.9 eV lower as another defect, in HSE06, which isn't counted.", "HSE06": 2.36, "r²SCAN+rVV10": 2.85}, {"member": "Mn_S", "note": "Its reservoir is a metal that HSE06 suits poorly. At the charge 0, r²SCAN+rVV10 has another shape or spin than HSE06, and rev-vdW-DF2 starts from that. At the charge 0 the same atoms were 1.6 eV lower as another defect, in HSE06, which isn't counted. The defect bends or strains the whole cell, so its energies depend on the cell's size, and a substrate would change them.", "HSE06": 1.78, "r²SCAN+rVV10": 2.3, "rev-vdW-DF2": 2.47}, {"member": "Fe_S", "note": "Its reservoir is a metal that HSE06 suits poorly. At the charge 0 the same atoms were 0.8 eV lower as another defect, in HSE06, which isn't counted.", "HSE06": 2.68}, {"member": "Co_S", "note": "Its reservoir is a metal that HSE06 suits poorly. At the charge 0, r²SCAN+rVV10 has another shape or spin than HSE06, and rev-vdW-DF2 starts from that. At the charge 0 the same atoms were 1.0 eV lower as another defect, in HSE06, which isn't counted.", "HSE06": 2.71, "r²SCAN+rVV10": 3.39}, {"member": "Ni_S", "note": "Its reservoir is a metal that HSE06 suits poorly. At the charge 0 the same atoms were 1.1 eV lower as another defect, in HSE06, which isn't counted.", "HSE06": 2.51, "r²SCAN+rVV10": 2.85, "rev-vdW-DF2": 2.26}, {"member": "Cu_S", "note": "At the charge 0 the same atoms were 1.1 eV lower as another defect, in HSE06, which isn't counted.", "HSE06": 2.94, "r²SCAN+rVV10": 3.34, "rev-vdW-DF2": 2.69}, {"member": "Ga_S", "note": "At the charge 0 the same atoms were 0.1 eV lower as another defect, in HSE06, which isn't counted.", "HSE06": 2.44, "r²SCAN+rVV10": 2.71}, {"member": "Ge_S", "note": "At the charge 0 the same atoms were 0.8 eV lower as another defect, in HSE06, which isn't counted.", "HSE06": 3.0}, {"member": "As_S", "HSE06": 2.24, "r²SCAN+rVV10": 2.29, "rev-vdW-DF2": 2.07}, {"member": "Se_S", "HSE06": 0.1, "r²SCAN+rVV10": 0.16, "rev-vdW-DF2": 0.18}, {"member": "Y_S", "note": "At the charge 0 the same atoms were 1.9 eV lower as another defect, in HSE06, which isn't counted.", "HSE06": -0.14, "r²SCAN+rVV10": 0.16, "rev-vdW-DF2": -0.51}, {"member": "Zr_S", "note": "At the charge 0, r²SCAN+rVV10 has another shape or spin than HSE06, and rev-vdW-DF2 starts from that. At the charge 0 the same atoms were 2.4 eV lower as another defect, in HSE06, which isn't counted. The defect bends or strains the whole cell, so its energies depend on the cell's size, and a substrate would change them.", "HSE06": 1.05, "r²SCAN+rVV10": 1.52, "rev-vdW-DF2": 0.98}, {"member": "Nb_S", "note": "At the charge 0, r²SCAN+rVV10 has another shape or spin than HSE06, and rev-vdW-DF2 starts from that. At the charge 0 the same atoms were 2.5 eV lower as another defect, in HSE06, which isn't counted.", "HSE06": 2.91, "r²SCAN+rVV10": 3.24, "rev-vdW-DF2": 2.72}, {"member": "Mo_S", "note": "At the charge 0, r²SCAN+rVV10 has another shape or spin than HSE06, and rev-vdW-DF2 starts from that. At the charge 0 the same atoms were 1.5 eV lower as another defect, in HSE06, which isn't counted.", "HSE06": 3.32, "r²SCAN+rVV10": 3.82}, {"member": "Ru_S", "note": "Its reservoir is a metal that HSE06 suits poorly. At the charge 0 the same atoms were 1.0 eV lower as another defect, in HSE06, which isn't counted.", "HSE06": 2.63, "r²SCAN+rVV10": 3.37, "rev-vdW-DF2": 2.65}, {"member": "Pd_S", "note": "Its reservoir is a metal that HSE06 suits poorly.", "HSE06": 1.44, "r²SCAN+rVV10": 1.91, "rev-vdW-DF2": 1.61}, {"member": "Ag_S", "HSE06": 2.68, "r²SCAN+rVV10": 2.93, "rev-vdW-DF2": 2.33}, {"member": "In_S", "note": "At the charge 0 the same atoms were 0.2 eV lower as another defect, in HSE06, which isn't counted.", "HSE06": 2.1, "r²SCAN+rVV10": 2.27, "rev-vdW-DF2": 1.55}, {"member": "Sn_S", "HSE06": 1.92, "r²SCAN+rVV10": 2.12, "rev-vdW-DF2": 1.3}, {"member": "Sb_S", "HSE06": 2.38, "r²SCAN+rVV10": 2.41, "rev-vdW-DF2": 2.12}, {"member": "Te_S", "HSE06": 0.7, "r²SCAN+rVV10": 0.8, "rev-vdW-DF2": 0.72}, {"member": "I_S", "note": "In rev-vdW-DF2 a carrier spreads over the cell, unlike in HSE06.", "HSE06": 0.98, "r²SCAN+rVV10": 0.93, "rev-vdW-DF2": 0.6}, {"member": "Hf_S", "note": "At the charge 0 the same atoms were 2.8 eV lower as another defect, in HSE06, which isn't counted.", "HSE06": 1.68, "r²SCAN+rVV10": 1.93, "rev-vdW-DF2": 1.3}, {"member": "Ta_S", "note": "At the charge 0 the same atoms were 3.1 eV lower as another defect, in HSE06, which isn't counted.", "HSE06": 3.56, "r²SCAN+rVV10": 3.83, "rev-vdW-DF2": 3.1}, {"member": "W_S", "note": "At the charge 0 the same atoms were 2.7 eV lower as another defect, in HSE06, which isn't counted.", "HSE06": 4.71, "r²SCAN+rVV10": 5.05, "rev-vdW-DF2": 4.3}, {"member": "Re_S", "note": "Its reservoir is a metal that HSE06 suits poorly. At the charge 0 the same atoms were 1.9 eV lower as another defect, in HSE06, which isn't counted.", "HSE06": 4.57, "r²SCAN+rVV10": 4.99, "rev-vdW-DF2": 4.58}, {"member": "Pt_S", "note": "Its reservoir is a metal that HSE06 suits poorly.", "HSE06": 1.56, "r²SCAN+rVV10": 1.93, "rev-vdW-DF2": 1.68}, {"member": "Au_S", "note": "The defect overlaps its images, so this value depends on the cell's size. In r²SCAN+rVV10 it moves by +0.14 eV from Γ to the zone's boundary. In rev-vdW-DF2 a carrier spreads over the cell, unlike in HSE06.", "HSE06": 2.41, "r²SCAN+rVV10": 2.51, "rev-vdW-DF2": 1.9}, {"member": "Pb_S", "HSE06": 1.7, "r²SCAN+rVV10": 1.91, "rev-vdW-DF2": 1.28}, {"member": "Bi_S", "HSE06": 2.35, "r²SCAN+rVV10": 2.39, "rev-vdW-DF2": 2.08}]}, {"quantity": "the (+1/0) level, in eV above the middle of each method's own gap"}, {"quantity": "the (0/-1) level, in eV above the middle of each method's own gap"}]}